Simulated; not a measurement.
{"formula": "Sr2SnSbSe5", "space_group": "Cmc2_1", "property": "Bader charges", "method": {"name": "r²SCAN+rVV10, with Bader's analysis of the density", "program": "our DFT code", "known_error": "In our tests on over 100 crystals, our DFT code's and VASP's mean charges of an element differed by 0.01 e in the median, and by about 0.3 e at most, in perchlorates, where our DFT code's match a calculation with all the electrons."}, "notes": ["Sites are numbered by element in the order of the structure's list, and are given only where an element's atoms differ by 0.05 e or more.", "A Bader charge is not an oxidation state: in a salt it's usually smaller, and in an alloy it also counts how the atoms share the space.", "Our own script averages the atoms' charges, and gives any maximum of the density on a bond between two like atoms of a non-metal or metalloid to those atoms.", "Electrons between the atoms, as in an electride, count as an atom's unless the density has a maximum there.", "The values leave out spin–orbit coupling."], "structure": {"cell": {"a": 4.507, "b": 18.331, "c": 12.333}, "sites": [["Sr", "4a", 0, 0.1129, 0], ["Sr", "4a", 0, 0.126, 0.3761], ["Sn", "4a", 0, 0.4399, 0.232], ["Sb", "4a", 0, 0.2193, 0.6588], ["Se", "4a", 0, 0.0421, 0.6302], ["Se", "4a", 0, 0.2824, 0.0167], ["Se", "4a", 0, 0.3108, 0.3273], ["Se", "4a", 0, 0.3606, 0.6846], ["Se", "4a", 0, 0.4958, 0.9166]], "relaxed_in": "r²SCAN+rVV10", "starting_structure": "a calculated one from the Alexandria database"}, "values": {"mean_charges_e": {"Sr": 1.54, "Sn": 1.06, "Sb": 0.92, "Se": -1.01}, "charges_of_unlike_sites_e": {"Se1": -0.85, "Se2": -1.0, "Se3": -0.96, "Se4": -1.13, "Se5": -1.12}, "mean_basin_volumes_Å3": {"Sr": 20.1, "Sn": 21.3, "Sb": 23.9, "Se": 33.9}}, "ground_state": {"method": "r²SCAN+rVV10", "program": "our DFT code", "energy_above_hull_meV_per_atom": 69, "magnetic_order": "none"}, "run_times": {"this_property": ["Our DFT code, r²SCAN+rVV10 single point with Bader charges (18 atoms, 180 k-points): 92 s on 16 vCPUs (Intel Xeon)."]}}